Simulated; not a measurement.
{"material": "amorphous Sb₁₆Te₈₄", "nominal_atomic_percent": {"Sb": 16.0, "Te": 84.0}, "how_its_cells_were_made": "A learned potential (a NEP) cooled 6 melts of about 100 atoms (starting temperature 1200 K) at 0.7 to 2.1 K/ps, under 0.3 GPa, and another, PET-MAD, annealed them. VASP, in r²SCAN+rVV10 without spin, then relaxed each glass's atoms and volume at 0 K. The melts were cooled under a load, which was chosen to bring six trial glasses near their measured densities. So fast a quench leaves more disorder than a real glass has, and the composition may really crystallise or unmix.", "remarks": ["Some of these results are doubtful; see the notes after them."], "cell": "Number 5 of 5. One cell's values scatter about the glass's.", "atoms_in_the_cell": {"Sb": 16, "Te": 84}, "structure": {"method": "A learned potential's quench, last relaxed in r²SCAN+rVV10 by our DFT code.", "cubic_cell_side_angstrom": 15.408, "positions_angstrom": {"Sb": [[14.79, 11.01, 12.06], [14.06, 6.82, 8.86], [7.25, 6.25, 3.22], [3.93, 12.8, 8.31], [5.2, 4.01, 0.11], [7.45, 2.25, 9.29], [10.78, 0.55, 7.83], [10.2, 6.37, 7.0], [14.79, 4.64, 0.9], [14.59, 7.39, 3.99], [1.19, 0.25, 9.38], [7.65, 6.97, 10.84], [3.13, 6.37, 2.98], [0.27, 8.72, 0.22], [2.44, 2.27, 2.89], [14.86, 10.33, 6.54]], "Te": [[1.32, 5.29, 12.5], [7.53, 4.28, 11.85], [7.07, 14.94, 3.16], [9.98, 0.58, 10.65], [14.57, 0.49, 12.77], [8.4, 7.57, 14.27], [5.5, 10.5, 11.2], [4.1, 14.5, 0.55], [7.61, 15.28, 7.38], [6.44, 1.53, 14.74], [3.5, 13.7, 13.36], [6.19, 11.27, 14.13], [0.51, 12.21, 14.44], [4.98, 7.79, 11.74], [13.69, 1.84, 4.32], [12.99, 9.69, 4.5], [1.21, 3.31, 9.85], [12.4, 12.37, 12.28], [8.2, 9.65, 5.03], [8.36, 1.14, 1.26], [11.44, 0.18, 4.73], [1.21, 12.67, 8.97], [1.22, 3.63, 6.98], [6.42, 1.3, 5.29], [9.05, 3.35, 4.38], [11.8, 0.38, 14.05], [1.01, 7.77, 11.26], [13.46, 14.22, 10.42], [4.16, 6.68, 5.59], [13.66, 4.34, 13.61], [0.51, 14.61, 2.93], [1.63, 0.86, 6.33], [7.8, 5.03, 0.73], [2.93, 7.23, 9.26], [9.58, 13.09, 9.92], [1.8, 6.08, 15.23], [4.67, 9.86, 8.11], [3.22, 12.89, 5.6], [9.7, 3.36, 7.18], [7.62, 11.33, 1.3], [13.12, 14.8, 0.88], [10.3, 9.48, 7.02], [2.52, 12.84, 2.13], [9.57, 7.83, 3.21], [3.4, 9.41, 5.64], [11.11, 3.47, 14.4], [4.86, 4.53, 12.59], [0.31, 0.03, 0.09], [12.91, 5.79, 6.46], [3.79, 0.68, 8.33], [6.54, 13.86, 10.89], [12.38, 13.03, 4.34], [1.52, 8.84, 3.04], [10.66, 3.73, 10.28], [0.71, 4.28, 3.9], [8.66, 10.02, 9.19], [13.32, 9.64, 8.84], [14.49, 13.12, 6.25], [6.89, 6.27, 8.14], [4.87, 3.61, 3.26], [9.5, 9.76, 12.9], [10.92, 6.36, 13.89], [5.35, 0.98, 10.91], [1.8, 2.77, 0.14], [2.11, 0.54, 12.32], [12.41, 2.73, 1.95], [5.72, 12.28, 4.56], [10.71, 6.54, 9.81], [5.3, 8.32, 2.31], [11.45, 10.4, 14.79], [11.08, 4.95, 3.15], [9.96, 12.52, 0.58], [11.77, 13.08, 8.25], [2.68, 10.15, 14.67], [4.93, 8.18, 14.9], [13.58, 3.33, 10.13], [13.49, 1.58, 7.99], [7.85, 13.45, 13.29], [13.21, 7.1, 1.49], [6.95, 11.56, 7.07], [5.36, 3.97, 8.15], [14.31, 11.23, 1.06], [0.94, 6.91, 7.19], [13.92, 8.59, 13.2]]}}, "density": {"method": "The volume that VASP's r²SCAN+rVV10 gave after the learned potential's quench.", "known_error": "It was about 4% under the measured density in 32 chalcogenide glasses and films.", "g_per_cm3": 5.75}, "thermal_conductivity": {"method": "Calculated by the harmonic theory of Allen and Feldman, in r²SCAN+rVV10 without spin, by our plane-wave PAW DFT code. That relaxed the cell's atoms again at its volume, to 0.003 eV/Å, and found its force constants by perturbation theory, at 300 eV and Γ. They were interpolated to 4×4×4 wavevectors. The long-ranged forces of the Born charges are left out in this cell, where the filled and empty levels at that k-point, which may be a defect's, lie within 0.5 eV, and the levels there are smeared by 0.05 eV. A mode's diffusivity sums its couplings to the others by the heat flux, and we gave that sum's delta function a Gaussian's standard deviation of 0.25 meV, which is four spacings of the lower half of the modes. The modes have Bose–Einstein statistics, and the structure is frozen at every temperature. Anharmonicity, the long free paths of sound waves, any electrons' heat and a film's interfaces are left out.", "known_error": "It usually reads low, and it failed its check on changes. For about 35 chalcogenide glasses and films at room temperature, it gave a median of about 0.75 of the measured value, and 0.6 to 1.15 for eight in ten. Most bulk selenides read about 0.7, as did Ge₂Sb₂Te₅, the best-measured film, while one laboratory's films and two Te-rich glasses mostly read high. It followed the changes among bulk Ge–Ga–Se glasses, but among like tellurides it did worse than assuming none. Other temperatures are unchecked, and many such glasses soften or crystallise below 600 K.", "cautions": ["Some of these results are doubtful; see the notes after them."], "at_300_k_w_per_m_k": 0.153, "along_x_y_and_z_at_300_k_w_per_m_k": [0.141, 0.171, 0.148], "by_temperature_w_per_m_k": {"100 K": 0.144, "150 K": 0.15, "200 K": 0.152, "250 K": 0.153, "300 K": 0.153, "400 K": 0.154, "500 K": 0.154, "600 K": 0.154}, "notes_on_the_results": {"cautions": ["In this cell, some interpolated modes away from Γ are imaginary, and are left out."]}}, "notes_on_the_results": {"remarks": ["2 of the 6 melts showed Bragg peaks at first, and ended amorphous only when cooled again, faster.", "1 of the 6 melts ended with crystallites or stacked layers, and is left out."]}, "run_times": ["r²SCAN+rVV10 relaxation, perturbation theory and Allen–Feldman sums in our DFT code (100 atoms): 3,950 s on 16 vCPUs (AMD EPYC)."]}